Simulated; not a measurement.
{"molecule": "NiCl2(tmeda)", "what": "The cross section and rate for the ionisation of dichloro(tetramethylethylenediamine)nickel by electrons, with its polarisability, in the gas", "formula": "C6H16Cl2N2Ni", "ligands": {"tmeda": "tetramethylethylenediamine"}, "about": "Each species is calculated as one molecule in vacuum, in its lowest form found. Molecules are chosen to fill series, and some have never been made.", "series": ["The ions of MCl2(tmeda), in the gas", "The ions of NiCl2L (L neutral), in the gas"], "method": {"structure": "The lowest form found of the neutral, a triplet, from starts that the learned potential OrbMol-v2 proposed. It was relaxed in ωB97X-D3(BJ), in PySCF.", "cross_section": "The binary-encounter-Bethe (BEB) model of Kim and Rudd (Phys. Rev. A 50, 3954), a formula with no fitted constant, on the binding and kinetic energies of Hartree–Fock orbitals from PySCF 2.15.1. Those are in def2-TZVP. The level with the largest share (48%) of the orbital that ωB97X-D3(BJ)'s ion lacks is moved to ωB97M-V's vertical ionisation energy, as is any that lies above that, and the others keep Hartree–Fock's energies, which are often too deep. The rates depend strongly on those levels, so they're rougher than the peak. It's the total over all the ions that a collision gives, but leaves out excitation followed by autoionisation. Orbitals of like energies are listed together. Atoms beyond Ne have that basis uncontracted, and SBKJC core potentials, after Huo and Kim (Chem. Phys. Lett. 319, 576). Ionisation from those cores is left out.", "on_G₀W₀'s_levels": "The same sum, on ωB97X-D3(BJ)'s orbitals in that basis, with their binding energies from PySCF's G₀W₀ (density-fitted, by analytic continuation), and with no level moved. Each estimates a band of the photoelectron spectrum, without spin–orbit coupling, though beyond about 20 eV a real band often breaks up into satellites. Levels that DFT puts deeper than 40 eV only keep DFT's energies, and are marked so. A level's make-up is Löwdin's, in the free atoms' orbitals. Each spin has levels of its own, which only roughly stand for the ion's multiplets.", "dipole_and_polarisability": "ωB97M-V without its VV10 term, in PySCF, with all electrons in x2c-TZVPPall and diffuse functions. The polarisability is the electronic part alone, from the dipole in small static fields."}, "checks_against_measurements": ["On 1 measured peak cross section of a transition metal's compound, BEB on Hartree–Fock's levels is off by 0.30 Å² (2.0%), but that is too few to judge. BEB on G₀W₀'s levels is off by 9.7%.", "The rates, and the cross sections away from the peak, aren't checked.", "On 23 measured first photoelectron bands of transition metals' compounds (mostly closed shells), G₀W₀ is off by a mean of 0.25 eV (2.6%) and at most 0.7 eV, which passes the limit of 5% that was set beforehand. Their deeper levels aren't checked.", "On 16 measured polarisabilities (of hydrides, halides, three metallocenes and OsO4), ωB97M-V is off by a mean of 0.31 Å³ (3.6%), which passes the limit of 6% that was set beforehand, as do its trends. It had no case like this one, so this counts as unchecked."], "vertical_ionisation_energy_eV": {"ωB97M-V": 8.83, "PBE0-D3(BJ)": 8.42, "r²SCAN-D4": 7.91, "B2GP-PLYP-D3(BJ)": 8.82}, "Hartree–Fock_orbitals_[binding_eV,kinetic_eV,electrons]": [[10.5, 33.9, 2, "moved to the ionisation energy"], [10.6, 30.0, 2], [10.6, 38.2, 1], [10.8, 30.1, 1], [10.9, 23.4, 2], [11.4, 30.4, 3], [11.7, 49.1, 1], [11.9, 36.3, 1], [12.0, 44.1, 1], [13.2, 31.0, 2], [14.1, 37.4, 4], [14.7, 34.9, 4], [14.9, 30.2, 2], [15.3, 31.5, 2], [15.6, 51.2, 1], [15.8, 31.2, 2], [15.9, 40.6, 1], [16.0, 85.2, 1], [16.2, 32.0, 1], [16.6, 164.3, 2], [16.8, 191.2, 1], [17.1, 39.3, 1], [17.4, 75.2, 1], [17.7, 57.1, 2], [17.8, 45.6, 1], [18.0, 30.1, 1], [18.2, 111.7, 1], [18.6, 40.4, 1], [18.7, 180.8, 1], [18.9, 140.8, 1], [18.9, 214.8, 1], [19.3, 29.4, 2], [19.3, 85.5, 2], [20.5, 195.1, 2], [22.2, 37.7, 1], [22.5, 57.4, 1], [23.7, 39.3, 2], [25.4, 38.8, 2], [26.6, 33.1, 2], [26.6, 37.2, 2], [27.2, 14.7, 1], [27.3, 18.9, 3], [28.7, 38.5, 2], [34.4, 47.5, 2], [35.2, 44.8, 2], [85.7, 125.6, 3], [92.8, 127.5, 3], [132.3, 66.2, 1], [138.2, 66.8, 1], [306.9, 435.9, 12], [424.9, 601.9, 4]], "BEB_cross_section_Å²": {"10 eV": 0.202, "12 eV": 1.11, "15 eV": 3.67, "20 eV": 9.24, "30 eV": 17.9, "50 eV": 25.7, "70 eV": 27.7, "100 eV": 27.4, "200 eV": 22.4, "500 eV": 13.5, "1000 eV": 8.3}, "its_peak": {"eV": 79, "Å²": 27.9}, "BEB_rate_coefficient_for_Maxwellian_electrons_m³_per_s": {"kT = 2 eV": {"value": 6.5e-16, "with_the_methods'_highest_and_lowest_ionisation_energies": [6.5e-16, 8.6e-16]}, "kT = 3 eV": {"value": 5.2e-15, "with_the_methods'_highest_and_lowest_ionisation_energies": [5.2e-15, 6e-15]}, "kT = 5 eV": {"value": 3.4e-14, "with_the_methods'_highest_and_lowest_ionisation_energies": [3.4e-14, 3.7e-14]}, "kT = 10 eV": {"value": 1.8e-13, "with_the_methods'_highest_and_lowest_ionisation_energies": [1.8e-13, 1.9e-13]}}, "on_G₀W₀'s_levels": {"G₀W₀_levels_[binding_eV,kinetic_eV,electrons,make-up]": [[9.2, 71.0, 2, "74% Cl 3p"], [9.3, 61.6, 1, "85% Cl 3p"], [9.6, 54.6, 2, "76% Cl 3p"], [9.7, 44.8, 1, "92% Cl 3p"], [10.1, 24.0, 1, "96% Cl 3p"], [10.1, 31.7, 1, "93% Cl 3p"], [10.2, 37.8, 1, "90% Cl 3p"], [10.4, 36.5, 2, "80% Cl 3p"], [10.4, 50.0, 1, "40% Cl 3p, 32% N 2p"], [10.9, 55.0, 2, "44% N 2p"], [10.9, 197.5, 1, "79% Ni 3d"], [11.2, 185.6, 1, "77% Ni 3d"], [11.6, 172.4, 1, "73% Ni 3d, 24% Cl 3p"], [11.9, 66.4, 1, "43% Cl 3p, 20% Ni 3d"], [12.1, 38.1, 1, "25% N 2p, 25% Cl 3p"], [12.3, 194.2, 1, "75% Ni 3d"], [12.7, 173.4, 2, "68% Ni 3d"], [12.9, 80.7, 1, "40% C 2p, 24% H 1s"], [13.3, 38.2, 2, "55% C 2p, 29% H 1s"], [13.3, 66.5, 1, "50% C 2p, 22% H 1s"], [13.6, 60.0, 1, "45% C 2p, 24% H 1s"], [13.7, 48.3, 1, "49% C 2p, 32% H 1s"], [13.7, 175.3, 2, "68% Ni 3d"], [13.8, 36.9, 1, "51% C 2p, 27% H 1s"], [13.9, 31.8, 3, "55% C 2p, 38% H 1s"], [14.2, 49.4, 1, "51% C 2p, 31% H 1s"], [14.3, 32.3, 1, "56% C 2p, 33% H 1s"], [14.7, 52.5, 1, "52% C 2p, 31% H 1s"], [14.9, 31.7, 2, "57% C 2p, 33% H 1s"], [15.0, 36.1, 2, "57% C 2p, 29% H 1s"], [15.2, 30.8, 1, "63% C 2p, 29% H 1s"], [16.0, 35.6, 2, "46% C 2p, 26% H 1s"], [16.4, 35.8, 2, "47% C 2p, 26% N 2p"], [16.6, 31.0, 1, "49% C 2p, 23% N 2p"], [16.7, 40.7, 1, "45% C 2p, 25% N 2p"], [17.1, 34.3, 2, "52% C 2p, 26% N 2p"], [17.7, 29.9, 4, "51% C 2p, 21% H 1s"], [20.0, 39.5, 2, "32% H 1s, 28% C 2p"], [21.1, 39.1, 2, "31% H 1s, 24% C 2p"], [22.6, 39.9, 2, "40% C 2s, 27% H 1s"], [22.7, 15.7, 2, "89% Cl 3s"], [22.8, 24.9, 2, "62% Cl 3s"], [23.5, 27.8, 2, "36% Cl 3s, 27% C 2s"], [23.6, 38.3, 2, "47% C 2s, 30% H 1s"], [25.1, 39.6, 2, "50% C 2s"], [29.4, 48.5, 2, "46% N 2s, 23% C 2s"], [30.1, 45.5, 2, "41% N 2s, 29% C 2s"], [74.1, 125.3, 3, "100% Ni 3p", "DFT's"], [77.0, 126.6, 3, "100% Ni 3p", "DFT's"], [115.1, 65.9, 1, "99% Ni 3s", "DFT's"], [117.8, 66.4, 1, "99% Ni 3s", "DFT's"], [280.9, 435.5, 12, "99% C 1s", "DFT's"], [394.0, 601.5, 4, "100% N 1s", "DFT's"]], "BEB_cross_section_Å²": {"10 eV": 0.164, "12 eV": 1.53, "15 eV": 4.51, "20 eV": 10.8, "30 eV": 20.6, "50 eV": 29.3, "70 eV": 31.5, "100 eV": 31.1, "200 eV": 25.5, "500 eV": 15.4, "1000 eV": 9.51}, "its_peak": {"eV": 80, "Å²": 31.6}, "BEB_rate_coefficient_for_Maxwellian_electrons_m³_per_s": {"kT = 2 eV": 7.9e-16, "kT = 3 eV": 6.3e-15, "kT = 5 eV": 4e-14, "kT = 10 eV": 2.1e-13}, "agreement": "Its first level, at 9.15 eV, is 3% above ωB97M-V's vertical ionisation energy without its spin–orbit shift. Its peak is 13% above that on Hartree–Fock's levels, and its rate at kT = 3 eV is 21% above theirs."}, "in_ωB97M-V": {"dipole_moment_D": 7.79, "mean_polarisability_Å³": 21.3}, "atoms_in_ωB97X-D3(BJ)_Å": "Ni 0.000 0.000 0.000; Cl -1.186 -0.685 1.739; Cl 0.726 1.863 -0.952; C 1.987 -1.719 1.373; N 1.668 -1.255 0.010; C 2.853 -0.594 -0.567; C 1.224 -2.385 -0.832; C 0.442 -1.880 -2.035; N -0.745 -1.116 -1.599; C -1.230 -0.247 -2.686; C -1.833 -2.018 -1.178; H 2.822 -2.443 1.351; H 1.097 -2.173 1.824; H 2.276 -0.855 1.986; H 3.706 -1.296 -0.594; H 3.109 0.281 0.042; H 2.636 -0.228 -1.577; H 2.088 -2.990 -1.161; H 0.586 -3.030 -0.213; H 1.068 -1.205 -2.634; H 0.147 -2.724 -2.684; H -1.545 -0.851 -3.556; H -0.440 0.457 -2.974; H -2.088 0.336 -2.323; H -2.668 -1.421 -0.794; H -2.172 -2.632 -2.032; H -1.501 -2.666 -0.359", "run_times": ["ωB97X-D3(BJ) relaxations of a neutral species, with its vibrations, and its single points in four functionals and with spin–orbit coupling, and its ions at that structure, its Hartree–Fock orbitals and its dipole in small fields, in PySCF (27 atoms): 4,806 s on 16 vCPUs (AMD EPYC).", "ωB97X-D3(BJ) single points of a neutral and its cation, with the neutral's Hartree–Fock orbitals and G0W0 levels, in PySCF (27 atoms): 1,355 s on 16 vCPUs (Intel Xeon)."]}